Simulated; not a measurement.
{"material": "amorphous Al₉₄Y₆ oxide", "family": "amorphous high-κ oxides", "design": {"base": "Al", "second": "Y", "second_percent": 6, "third": null, "third_percent": 0, "fourth": null, "fourth_percent": 0, "nitrogen": 0}, "nominal_atomic_percent": {"Al": 37.6, "O": 60.0, "Y": 2.4}, "method": "One cell of this glass, which learned potentials quenched from the melt and DFT then relaxed. One cell's values scatter about the glass's. Springs kept the hot anions from pairing. So fast a quench leaves more disorder than a real glass has, and the composition may really crystallise or unmix. VASP then calculated the cells in r²SCAN+rVV10 at one k-point, without spin. A cell counts as relaxed if no force is over 0.15 eV/Å. A learned potential proposes how the ions follow a strain or a field, and directions in which it slides are pinned. That can leave one cell's modulus a fifth too high. The moduli are Voigt's averages, an upper bound. Neighbours are counted within 1.32 times the cation's usual distance to its three nearest anions, and their means are over the cations. The mean bond length averages each kind of bond's median. The formation energy is from the elements' crystals and molecules, whose runs had their own cutoff and k-meshes, with no correction. The electrons' responses are plain r²SCAN's. The spectrum is of independent electrons on a finer mesh, with the empty bands raised by HSE06's shift. Tauc's line is fitted where α is 30,000 to 200,000 per cm, and no gap is given where it ends well below the cells' lowest transitions. The index is at 633 nm, from ε∞ in a finite field, with that spectrum's dispersion.", "check_against_measurements": {"summary": "Against measurements on dense films and bulk glasses of oxides and oxynitrides, this method's mean error, and its root-mean-square error in a change, were: density 1% low and 5% (45 cases); Young's modulus 18% low and 21% (29 cases); index 1% high and 3% (34 cases); dielectric constant κ 3% low and 37% (76 cases); Tauc gap 13% low and 23% (31 cases, and 1 with no value). Over amorphous materials of all sorts, they were 1% high and 2% for 50 bond lengths, and 1% high and 13% for 53 coordination numbers. No formation energy or thermal conductivity was compared.", "properties": {"density": {"bar": "met", "least_change_taken_as_resolved": "12%"}, "Young's modulus": {"bar": "missed, with an error in a change of 21% (23% among films), against a bar of 11% and 64% for predicting no change", "least_change_taken_as_resolved": "26%"}, "refractive index": {"bar": "missed, with an error in a change of 4.1% among films, against a bar of 3.5% and 19% for predicting no change", "least_change_taken_as_resolved": "7%"}, "dielectric constant κ": {"bar": "missed, with an error in a change of 37% (45% among films), against a bar of 15% and 90% for predicting no change", "least_change_taken_as_resolved": "57%"}, "Tauc gap": {"bar": "missed, with an error in a change of 23%, against a bar of 9% and 39% for predicting no change", "least_change_taken_as_resolved": "26%"}, "mean bond length": {"bar": "missed, with an error in a change of 2.7% among films, against a bar of 2% and 22% for predicting no change", "least_change_taken_as_resolved": "4%"}, "mean coordination number": {"bar": "missed, with an error in a change of 13% (15% among films), against a bar of 10% and 69% for predicting no change", "least_change_taken_as_resolved": "17%"}}}, "atoms_in_the_cell": {"Al": 38, "O": 60, "Y": 2}, "density_g_per_cm3": 3.388, "youngs_modulus_gpa": 164.579, "mean_coordination": 4.825, "mean_bond_length_angstrom": 1.86, "formation_energy_ev_per_atom": -3.258, "static_dielectric_constant": 10.323, "refractive_index": 1.705, "tauc_gap_ev": 5.671, "bulk_modulus_gpa": 132.779, "shear_modulus_gpa": 63.622, "electronic_dielectric_constant": 2.863, "hse06_gap_between_levels_at_gamma_ev": 5.657, "failures": [], "structure_from_the_learned_potential": {"cubic_cell_side_angstrom": 10.204, "positions_angstrom": {"Al": [[8.744, 0.086, 3.785], [8.019, 1.159, 0.814], [1.542, 9.395, 3.616], [0.083, 8.815, 8.94], [3.365, 0.835, 5.692], [0.117, 4.871, 7.48], [6.629, 8.646, 1.984], [8.673, 9.345, 6.941], [4.738, 3.152, 7.925], [0.001, 7.167, 5.441], [9.813, 8.228, 1.479], [0.916, 4.508, 4.41], [7.472, 1.955, 5.909], [3.815, 1.417, 0.1], [9.831, 3.046, 2.511], [3.54, 5.964, 4.744], [7.063, 4.218, 1.452], [2.705, 2.098, 2.67], [3.752, 8.694, 1.413], [0.239, 1.711, 5.229], [5.252, 6.44, 9.957], [1.715, 6.063, 1.972], [3.343, 5.367, 7.863], [4.666, 8.637, 3.968], [1.861, 6.806, 9.632], [1.773, 3.661, 9.618], [6.213, 4.534, 4.362], [0.885, 0.864, 0.919], [9.647, 1.916, 8.128], [6.733, 1.457, 8.704], [6.067, 9.677, 6.269], [3.348, 3.415, 5.308], [7.131, 7.177, 4.994], [8.805, 5.847, 2.846], [3.451, 9.18, 8.446], [6.905, 4.779, 7.27], [6.682, 8.878, 8.962], [1.096, 9.465, 6.388]], "O": [[6.754, 0.117, 10.025], [5.216, 9.264, 7.892], [2.029, 1.93, 10.195], [10.059, 9.256, 2.978], [4.728, 10.005, 5.164], [4.498, 7.3, 5.104], [8.332, 1.896, 9.293], [1.648, 0.51, 5.019], [9.189, 2.332, 6.427], [9.682, 1.876, 1.195], [3.08, 8.607, 3.142], [3.042, 5.024, 6.15], [8.437, 8.818, 8.668], [7.702, 0.017, 2.252], [7.018, 2.483, 1.582], [1.507, 5.686, 8.236], [9.55, 4.407, 3.632], [8.762, 4.708, 1.247], [3.256, 3.784, 8.715], [7.23, 0.526, 7.221], [6.995, 5.205, 2.96], [8.075, 7.672, 1.422], [0.32, 5.476, 5.827], [2.144, 5.654, 3.667], [0.436, 3.348, 8.441], [3.991, 2.317, 6.548], [0.043, 7.259, 9.958], [0.103, 0.249, 7.862], [4.134, 2.142, 1.643], [1.349, 8.222, 5.034], [4.469, 4.49, 4.24], [8.559, 5.138, 7.879], [1.898, 0.55, 2.32], [6.819, 5.549, 5.667], [8.778, 6.974, 4.385], [7.185, 0.491, 4.789], [2.452, 7.427, 1.065], [6.517, 7.144, 8.983], [5.096, 9.682, 2.389], [5.248, 7.696, 1.029], [3.633, 9.844, 10.154], [6.191, 5.03, 0.216], [3.714, 6.635, 9.078], [2.753, 10.023, 7.047], [5.053, 1.894, 9.115], [0.076, 9.637, 0.361], [7.263, 8.375, 6.261], [1.464, 3.095, 5.348], [0.119, 6.694, 2.307], [5.195, 4.889, 7.725], [9.535, 10.081, 5.499], [6.388, 8.04, 3.66], [6.662, 2.933, 7.365], [9.479, 1.757, 3.756], [10.059, 8.105, 6.982], [1.739, 5.038, 0.531], [1.869, 8.402, 8.713], [6.677, 2.919, 4.662], [1.402, 3.273, 2.715], [3.611, 1.976, 4.181]], "Y": [[8.335, 6.241, 9.816], [5.794, 1.428, 3.14]]}}, "structure_relaxed_by_dft": {"cubic_cell_side_angstrom": 10.197, "positions_angstrom": {"Al": [[8.74, 0.094, 3.773], [8.011, 1.148, 0.812], [1.543, 9.397, 3.617], [0.081, 8.805, 8.926], [3.364, 0.847, 5.688], [0.122, 4.874, 7.473], [6.622, 8.622, 1.988], [8.671, 9.352, 6.926], [4.74, 3.157, 7.923], [0.015, 7.166, 5.442], [9.81, 8.212, 1.48], [0.906, 4.502, 4.399], [7.463, 1.955, 5.902], [3.811, 1.41, 0.101], [9.789, 3.08, 2.477], [3.522, 5.976, 4.744], [7.055, 4.192, 1.458], [2.691, 2.122, 2.667], [3.75, 8.679, 1.408], [0.234, 1.712, 5.214], [5.261, 6.427, 9.938], [1.717, 6.048, 1.966], [3.341, 5.371, 7.859], [4.658, 8.633, 3.966], [1.859, 6.802, 9.621], [1.776, 3.647, 9.613], [6.198, 4.539, 4.357], [0.879, 0.859, 0.925], [9.646, 1.92, 8.125], [6.724, 1.459, 8.697], [6.053, 9.664, 6.265], [3.347, 3.422, 5.299], [7.137, 7.176, 4.997], [8.797, 5.843, 2.863], [3.451, 9.168, 8.438], [6.901, 4.784, 7.264], [6.685, 8.867, 8.946], [1.11, 9.464, 6.394]], "O": [[6.748, 0.112, 10.011], [5.214, 9.238, 7.886], [2.024, 1.916, 10.185], [10.055, 9.244, 2.976], [4.727, 10.011, 5.153], [4.472, 7.316, 5.121], [8.324, 1.891, 9.283], [1.65, 0.514, 5.02], [9.181, 2.326, 6.424], [9.669, 1.862, 1.192], [3.073, 8.605, 3.134], [3.052, 5.024, 6.15], [8.437, 8.84, 8.651], [7.701, 10.193, 2.24], [7.005, 2.464, 1.589], [1.511, 5.692, 8.22], [9.523, 4.406, 3.657], [8.777, 4.632, 1.276], [3.253, 3.783, 8.707], [7.208, 0.532, 7.208], [6.991, 5.198, 2.953], [8.071, 7.637, 1.443], [0.331, 5.478, 5.825], [2.132, 5.658, 3.669], [0.439, 3.352, 8.436], [3.999, 2.325, 6.54], [0.04, 7.249, 9.946], [0.116, 0.258, 7.85], [4.124, 2.143, 1.642], [1.358, 8.223, 5.036], [4.456, 4.504, 4.226], [8.556, 5.134, 7.87], [1.89, 0.566, 2.33], [6.805, 5.554, 5.662], [8.781, 6.968, 4.39], [7.188, 0.492, 4.777], [2.446, 7.418, 1.063], [6.541, 7.133, 8.984], [5.093, 9.661, 2.385], [5.245, 7.676, 1.026], [3.632, 9.83, 10.147], [6.212, 5.026, 0.219], [3.718, 6.641, 9.071], [2.764, 10.025, 7.044], [5.047, 1.891, 9.111], [0.082, 9.618, 0.363], [7.264, 8.375, 6.258], [1.464, 3.095, 5.337], [0.114, 6.668, 2.29], [5.198, 4.897, 7.741], [9.532, 10.081, 5.487], [6.377, 8.021, 3.666], [6.656, 2.938, 7.367], [9.47, 1.767, 3.736], [10.053, 8.107, 6.979], [1.744, 5.037, 0.516], [1.865, 8.398, 8.695], [6.645, 2.92, 4.672], [1.382, 3.295, 2.702], [3.601, 1.981, 4.176]], "Y": [[8.339, 6.202, 9.832], [5.775, 1.417, 3.15]]}}, "run_times": ["melt and quench on the learned potential PET-MAD-S 1.6 (with VASP's single points, to correct its pressure), 6 runs (100 atoms): 6,319 to 8,165 s each on 4 vCPUs (AMD EPYC).", "r²SCAN+rVV10 relaxation in VASP, 6 runs (100 atoms): 218 to 475 s each on 16 vCPUs (AMD EPYC).", "r²SCAN response to a field in VASP, 4 runs (100 atoms): 601 to 1,425 s each on 16 vCPUs (AMD EPYC, Intel Xeon).", "r²SCAN+rVV10 force constants in VASP, 4 runs (100 atoms): 387 to 879 s each on 16 vCPUs (AMD EPYC).", "r²SCAN+rVV10 elastic constants in VASP, 6 runs (100 atoms): 764 to 1,032 s each on 16 vCPUs (AMD EPYC).", "HSE06 levels in VASP, 4 runs (100 atoms): 126 to 198 s each on 16 vCPUs (AMD EPYC, Intel Xeon).", "r²SCAN optical spectrum in VASP, 4 runs (100 atoms): 409 to 784 s each on 16 vCPUs (AMD EPYC)."]}